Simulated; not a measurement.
{"step": "CH* + O* → OH* + C*", "face": "W(110)", "about": "Part of a network of reactions for the thermal atomic layer deposition of W on itself. The slab was cut from the crystal at rev-vdW-DF2's lattice (a = 3.172 Å), and is 6.7 Å thick, with its lowest 50% of atoms held. In rev-vdW-DF2's tests of this slab with Cl, CO and an adatom, a finer k-mesh than the energies' moved an energy of adsorption by up to 0.04 eV (2.1%), a wider cell (where the site was the same) by 0.010 eV (0.5%), and more held layers by 0.02 eV (0.8%), where the percentages are of those energies' mean size.", "method": "Plane-wave PAW DFT in our DFT code. rev-vdW-DF2 made the structures and vibrations, from starts that learned potentials proposed, and r²SCAN+rVV10, optB88-vdW and RPBE are single points on those structures. optB88-vdW is close kin to rev-vdW-DF2, so their agreement shows little, and RPBE has no dispersion, so it binds large fragments too weakly. A star marks what is adsorbed. Each fragment is alone in its cell on a clean face, where a film that grows is crowded and rough. Energies are electronic, with no zero-point energy unless they say so. The slab is W64, with its lowest 32 atoms held, in a cell of 1.14 nm² by 22.5 Å, with a dipole correction. Its k-mesh is 3×3 for structures and 3×3 for energies, which are extrapolated from a Gaussian smearing of 0.2 eV. Each energy had a search for lower electronic states. rev-vdW-DF2's also tested for a magnet, and the other methods have spin only where it found one. Wavenumbers are with the slab held still, so by the reduced mass the stretch of a bond to one of its atoms is too low, by up to about half where that atom is much the lighter. Reactants and products are each at their lowest found, and apart, from runs that aren't among those timed here. Atoms count as bonded within 1.22 times the sum of their covalent radii plus 0.1 Å, and hollows of different stacking aren't told apart.", "search": "The learned potential PET-MAD began 18 scans and 40 guesses with the bonds half made, and refined the lowest, which it also tried at 24 other places. Another learned potential climbed from 32 copies of the lowest tops. DFT tried 3 of the lowest paths, and a lower one may exist. Moves between sites and conformers are taken to be faster than the step. One calculator jumped between all these structures, which is the likely cause of any warning on its trajectory's energy.", "known_errors": ["Against 15 barriers of small molecules on Ru, Rh, Ir and NiAl, derived from measurements (three are those of functionals that match molecular beams, one of them RPBE), the mean absolute error was 0.41 eV (46% of the mean size) in rev-vdW-DF2, 0.50 (55%) in r²SCAN+rVV10, 0.35 (39%) in optB88-vdW and 0.16 (18%) in RPBE. On average rev-vdW-DF2 put the 7 from the gas 0.56 eV (77%) too low, the 5 splittings on the surface 0.29 eV (31%) too low and the 3 recombinations 0.28 eV (22%) too high. In rev-vdW-DF2, 29 differences between them of over 0.2 eV (0.87 on average) were 58% off, and 86% had the right sign. So rev-vdW-DF2 missed our pass mark (0.2 eV and 25%, with differences under 50% off and 85% right in sign). RPBE met it. Trends between faces are barely tested. No measured case had a halogen, a precursor or a large ligand, or was on Mo or a silicide.", "A random 162 steps were searched again on PET-MAD alone, about three times as hard and from another seed. In rev-vdW-DF2 its top was over 0.1 eV lower (about 14% of a typical barrier) in 24, and that much higher in 11. Only 10 of the lower ones were converged saddles that lead to the products, and those were at most 0.5 eV lower.", "As a test of the program alone, VASP made r²SCAN+rVV10 single points on the same structures for 1099 steps of smaller fragments without spin. Its barriers differed from our DFT code's by a mean 0.004 eV (0.6% of their mean size), and by at most 0.03."], "outcome": "The top is a saddle that was converged on DFT's forces, with a negative curvature along its mode. DFT relaxations from its two sides gave the structures before and after it. Those could stop at 0.05 eV/Å, so either may be a shelf and no true minimum.", "top_above_the_reactants_eV": {"rev-vdW-DF2": 2.27, "r²SCAN+rVV10": 2.4, "optB88-vdW": 2.33, "RPBE": 2.35, "range": "0.13 eV, 6% of their mean size (0.13 eV without RPBE)"}, "reaction_energy_eV": {"rev-vdW-DF2": 1.39, "r²SCAN+rVV10": 1.42, "optB88-vdW": 1.44, "RPBE": 1.55, "range": "0.16 eV, 11% of their mean size (0.05 eV without RPBE)", "signs": "agree"}, "rates": {"about": "By transition-state theory, at kT/h over the highest in free energy of the top and the two sides, with no tunnelling, diffusion or count of equivalent paths. Where two fragments meet, a constant is per site, and is to be multiplied by both coverages. The adsorbate's atoms vibrate harmonically on a rigid slab, with imaginary modes and those under 50 cm⁻¹ raised to that, which understates the entropy of what is loosely bound.", "°C": [200, 300, 400], "forward": {"rev-vdW-DF2_zero_point_change_to_the_top_eV": -0.13, "rev-vdW-DF2_prefactor_over_the_top_at_300_°C_per_s": "7.4e+12", "log10_rate_constant_per_s": {"rev-vdW-DF2": [-10.0, -6.0, -3.1], "r²SCAN+rVV10": [-11.3, -7.1, -4.1], "optB88-vdW": [-10.6, -6.4, -3.5], "RPBE": [-10.8, -6.6, -3.7], "range": [1.3, 1.1, 1.0], "range_without_RPBE": [1.3, 1.1, 1.0]}}, "backward": {"rev-vdW-DF2_zero_point_change_to_the_top_eV": -0.17, "rev-vdW-DF2_prefactor_over_the_top_at_300_°C_per_s": "6.1e+12", "log10_rate_constant_per_s": {"rev-vdW-DF2": [5.1, 6.5, 7.5], "r²SCAN+rVV10": [4.1, 5.7, 6.8], "optB88-vdW": [5.1, 6.4, 7.4], "RPBE": [6.0, 7.2, 8.1], "range": [1.9, 1.5, 1.3], "range_without_RPBE": [1.0, 0.8, 0.7]}}}, "in_rev-vdW-DF2": {"apart": {"CH*": "C to 4 W", "O*": "O to 3 W", "C*": "C to 5 W", "OH*": "O to 3 W"}, "along_the_path": {"before": {"eV_against_the_top_on_the_structures_mesh": -2.28, "parting_C1–H2_Å": 1.1, "forming_H2–O3_Å": 3.5, "bonded": "C to 4 W; O to 3 W"}, "top": {"eV_against_the_top_on_the_structures_mesh": 0.0, "parting_C1–H2_Å": 1.59, "forming_H2–O3_Å": 1.24, "bonded": "C to 3 W; H to 1 W; O to 3 W"}, "after": {"eV_against_the_top_on_the_structures_mesh": -0.79, "parting_C1–H2_Å": 3.79, "forming_H2–O3_Å": 0.98, "bonded": "C to 4 W; O to 2 W"}}, "at_the_top": {"bonds_to_the_slab_Å": {"C1–W(s)": [2.03, 2.09, 2.14], "H2–W(s)": [2.05], "O3–W(s)": [2.12, 2.15, 2.25]}, "own_bonds_Å": {"H2–O3": 1.24}, "bader_charge_e": -1.96, "bader_charges_e": {"C1": -1.25, "H2": 0.43, "O3": -1.14}, "work_function_eV": {"clean": 5.02, "with_it": 5.09}, "d_band_centre_of_the_bonded_atoms_when_clean_eV": 0.0, "largest_move_of_a_slab_atom_Å": 0.11, "wavenumbers_cm-1": "1519i 273 315 419 457 485 588 828 1320", "structure_Å": "C1 0.00 0.00 1.24; H2 -0.48 1.45 1.68; O3 -0.97 2.55 1.38; W(s) -1.54 0.85 0.02; W(s) -0.50 -1.67 0.08; W(s) 1.39 0.84 0.02; W(s) -2.38 3.48 0.06; W(s) 0.43 3.44 0.05"}}, "run_times": ["a search for a fragment's poses with the learned potential PET-MAD (66 atoms): 122 s on 16 vCPUs (Intel Xeon).", "a search for a step's saddles with the learned potential PET-MAD (67 atoms): 619 s on 16 vCPUs (AMD EPYC).", "rev-vdW-DF2 search for a saddle and its ends in our DFT code, with the learned potential PET-MAD choosing the steps (67 atoms): 2,968 s on 16 vCPUs (Intel Xeon).", "rev-vdW-DF2 relaxation of a slab in our DFT code (64 atoms): 78 s on 16 vCPUs (Intel Xeon).", "rev-vdW-DF2 single point on a slab in our DFT code, with a search for lower electronic states, 3 runs (64 to 67 atoms): 35 to 506 s each on 16 vCPUs (AMD EPYC, Intel Xeon).", "r²SCAN+rVV10 single point on a slab in our DFT code, with a search for lower electronic states, 2 runs (64 to 67 atoms): 196 to 457 s each on 16 vCPUs (Intel Xeon).", "optB88-vdW single point on a slab in our DFT code, with a search for lower electronic states, 2 runs (64 to 67 atoms): 64 to 75 s each on 16 vCPUs (AMD EPYC, Intel Xeon).", "RPBE single point on a slab in our DFT code, with a search for lower electronic states, 2 runs (64 to 67 atoms): 31 to 36 s each on 16 vCPUs (AMD EPYC).", "searches for saddles and their ends with a learned potential, and not DFT (67 atoms): 7 s on one shared H100.", "rev-vdW-DF2 force constants of an adsorbate by finite differences in our DFT code (67 atoms): 409 s on 16 vCPUs (AMD EPYC)."]}